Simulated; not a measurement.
{"material": "amorphous Ti₀.₈Pr₀.₂O₁.₉ on GaN", "family": "amorphous insulators on GaN and silicon carbide", "design": {"channel": "GaN", "host": "Ti", "guest": "Pr", "share": 0.2, "nitrogen": 0}, "what": "one cell of amorphous Ti₀.₈Pr₀.₂O₁.₉", "formula": "Pr8Ti32O76", "method": "Quenched from the melt with the learned potential PET-MAD, which also gave the vibrations, and relaxed with its cell in r²SCAN (our DFT code). The gap with vibrations is from one snapshot, so its difference from the gap at rest is noisy. A gap is at Γ. It passes over one filled level for every 20 anions, and up to as many empty ones that are spread over fewer than ten atoms. The number of empty levels that are passed over is 0 in r²SCAN, 0 in HSE06, and in dielectric-dependent PBE0 0 at rest and 1 in the snapshot. So those four gaps may not all end on the same level. With no empty level passed over in each, and the same filled ones, the gaps would be 3.42, 4.61, 5.20 and 4.86 eV. Our DFT code is version 0.2.0, and VASP is version 6.6.1, in our patched build r10. PET-MAD gives forces in two ways, as the gradient of its energy and by a quicker direct prediction, which needn't agree with it. This cell was quenched with the gradient, and the glasses in the method's own check against measurements with the direct forces. The optical permittivity is from r²SCAN in VASP.", "check_against_measurements": {"summary": "Barriers for holes were compared with 18 photoemission values from three groups, mostly of simple oxides on GaN. A change of insulator within one group's values was 0.63 eV off, against 1.03 eV for predicting no change, but among the metal oxides alone it was hardly better than predicting no change. Barriers for electrons failed the same check (1.6 eV off, no better than no change), and oxynitrides, the interface's own dipole and the other properties are unchecked.", "properties": {"barrier for holes": {"bar": "missed, with an error in a change of 0.63 eV, where 0.5 was allowed and predicting no change gives 1.03", "least_change_taken_as_resolved": "0.65 eV"}}, "failed": {"barrier for electrons": "an error in a change of 1.63 eV, against a bar of 0.50 and 1.60 for predicting no change"}}, "known_limit": "Against 12 measured cases on GaN and SiC, ten of this method's conduction edges were within about 0.8 eV, as often high as low. MgO's was about 3 eV too low, and that of an oxide of Al and Ti 1.5 eV too high. So a change in the barrier for electrons between insulators was no better than predicting none. Where our DFT code holds a lanthanide's 4f shell in the core, it uses pslibrary's PAW files with an added f projector. That projector was set by agreement with VASP, so a repeat in VASP isn't wholly independent.", "caveats": ["The learned potential treated Pr as La. DFT has Pr with its 4f shell in the core, so the edges leave out any 4f levels.", "By our own rule, a cell is partly crystallised if its cations' strongest Bragg peak is over half a perfect crystal's. Glassy ones have 0.15 to 0.4 of it, and some lie between.", "The hybrid's gaps of these glasses can miss those of real films by about 2 eV either way. Silica's is 9.9 eV against a measured 8.9 (Afanas'ev and Stesmans, 2000), and MgO's barriers on GaN are 2.3 eV for holes and 0.1 for electrons, against a measured 1.2 and 2.8 (Supardan and colleagues, 2019)."], "quench_ps": 14.1, "partly_crystallised": false, "density_g_cm3": 3.988, "optical_permittivity_zz": 4.308, "gap_ev": {"r2scan": 3.421, "hse06": 4.606, "dielectric_dependent_pbe0": 5.201, "dielectric_dependent_pbe0_with_vibrations": 5.006}, "cations": {"Pr": {"anions_around": 7.25, "median_bond_angstrom": 2.513}, "Ti": {"anions_around": 5.188, "median_bond_angstrom": 1.902}}, "largest_force_left_ev_angstrom": 0.029, "structure_from_learned_potential": {"lattice_angstrom": [[11.731, 0.0, 0.0], [0.0, 11.731, 0.0], [0.0, 0.0, 11.731]], "sites_fractional": [["O", 0.7457, 0.0398, 0.5857], ["O", 0.0459, 0.9313, 0.8748], ["O", 0.4725, 0.2662, 0.3009], ["O", 0.7537, 0.258, 0.3913], ["O", 0.6638, 0.4134, 0.8681], ["O", 0.7978, 0.2375, 0.0392], ["O", 0.2127, 0.7392, 0.8893], ["Ti", 0.5414, 0.4036, 0.2899], ["O", 0.1724, 0.4296, 0.1876], ["O", 0.9791, 0.8465, 0.3001], ["O", 0.9023, 0.3174, 0.8267], ["O", 0.6229, 0.9536, 0.7629], ["O", 0.3801, 0.923, 0.8427], ["O", 0.4609, 0.1444, 0.7789], ["Ti", 0.3342, 0.0449, 0.7797], ["O", 0.0803, 0.2344, 0.1163], ["Ti", 0.6573, 0.2499, 0.095], ["Ti", 0.1333, 0.817, 0.7847], ["O", 0.2065, 0.5, 0.6069], ["O", 0.7222, 0.198, 0.7968], ["O", 0.8199, 0.0101, 0.3537], ["Ti", 0.8863, 0.3299, 0.433], ["Ti", 0.1382, 0.5766, 0.2604], ["Ti", 0.4963, 0.4071, 0.579], ["Ti", 0.757, 0.0161, 0.7503], ["O", 0.2112, 0.7951, 0.6489], ["Ti", 0.6087, 0.7755, 0.3231], ["O", 0.3169, 0.2544, 0.1249], ["O", 0.719, 0.7086, 0.79], ["Pr", 0.8779, 0.8699, 0.5156], ["Ti", 0.9789, 0.2263, 0.6392], ["Ti", 0.8661, 0.761, 0.8279], ["O", 0.166, 0.1015, 0.5155], ["O", 0.9376, 0.1058, 0.7244], ["O", 0.9914, 0.5563, 0.2396], ["O", 0.3999, 0.8922, 0.0958], ["Pr", 0.8301, 0.6457, 0.1341], ["O", 0.6675, 0.5949, 0.0265], ["O", 0.1734, 0.9883, 0.7265], ["O", 0.5546, 0.2553, 0.9839], ["Ti", 0.6844, 0.9563, 0.1552], ["O", 0.2313, 0.1135, 0.8948], ["Pr", 0.3046, 0.6723, 0.5228], ["O", 0.5543, 0.441, 0.44], ["O", 0.6449, 0.3853, 0.172], ["Pr", 0.4831, 0.4753, 0.9985], ["O", 0.8662, 0.6122, 0.9312], ["O", 0.0666, 0.0728, 0.299], ["O", 0.155, 0.6947, 0.3759], ["Ti", 0.9381, 0.9623, 0.9885], ["Ti", 0.386, 0.8869, 0.2412], ["Ti", 0.5448, 0.2641, 0.8184], ["Pr", 0.5408, 0.948, 0.5814], ["O", 0.452, 0.7551, 0.317], ["O", 0.6719, 0.6245, 0.3228], ["O", 0.5423, 0.608, 0.8377], ["O", 0.3579, 0.0127, 0.6205], ["Ti", 0.5578, 0.6424, 0.685], ["O", 0.8549, 0.6872, 0.4891], ["O", 0.8103, 0.031, 0.903], ["Ti", 0.7084, 0.5708, 0.8782], ["Ti", 0.2614, 0.6412, 0.0022], ["O", 0.4092, 0.6651, 0.0292], ["O", 0.6054, 0.3316, 0.6674], ["O", 0.9435, 0.4305, 0.0445], ["O", 0.3732, 0.0523, 0.275], ["Ti", 0.1376, 0.8455, 0.3574], ["Pr", 0.5098, 0.8146, 0.9355], ["O", 0.8323, 0.47, 0.4239], ["O", 0.8545, 0.3229, 0.6086], ["O", 0.4218, 0.4602, 0.2123], ["O", 0.7187, 0.8056, 0.2021], ["O", 0.0715, 0.3214, 0.5156], ["Ti", 0.8517, 0.1868, 0.9054], ["O", 0.6624, 0.5708, 0.5959], ["Pr", 0.2088, 0.0811, 0.1166], ["O", 0.9763, 0.3089, 0.3074], ["Ti", 0.5137, 0.1063, 0.298], ["O", 0.4353, 0.3695, 0.824], ["O", 0.2226, 0.8919, 0.2356], ["Ti", 0.2151, 0.9524, 0.5663], ["O", 0.6292, 0.1238, 0.1855], ["O", 0.5897, 0.0948, 0.4343], ["O", 0.2859, 0.4975, 0.9531], ["O", 0.8361, 0.0031, 0.1275], ["O", 0.4811, 0.7625, 0.635], ["Ti", 0.942, 0.4688, 0.8904], ["O", 0.0047, 0.7314, 0.7627], ["O", 0.9954, 0.1277, 0.946], ["Ti", 0.0271, 0.3617, 0.1622], ["O", 0.8238, 0.5001, 0.7638], ["Ti", 0.9496, 0.9845, 0.2415], ["O", 0.0732, 0.9022, 0.4964], ["O", 0.9355, 0.1618, 0.4903], ["O", 0.0401, 0.9632, 0.107], ["O", 0.5578, 0.9389, 0.2687], ["O", 0.63, 0.9368, 0.0234], ["Ti", 0.0912, 0.0951, 0.821], ["Ti", 0.7536, 0.1136, 0.4451], ["Ti", 0.2193, 0.3951, 0.4952], ["Ti", 0.302, 0.3441, 0.2375], ["O", 0.2475, 0.4958, 0.3828], ["Pr", 0.2377, 0.3988, 0.7815], ["O", 0.8718, 0.8191, 0.9758], ["O", 0.3588, 0.3379, 0.5596], ["O", 0.4406, 0.543, 0.6326], ["O", 0.2235, 0.2676, 0.3574], ["O", 0.1125, 0.2328, 0.7336], ["O", 0.6561, 0.8224, 0.4592], ["Ti", 0.0963, 0.1826, 0.4113], ["Ti", 0.7453, 0.5915, 0.4618], ["O", 0.8427, 0.884, 0.7246], ["O", 0.1821, 0.6553, 0.1364], ["Ti", 0.7608, 0.3614, 0.7375], ["O", 0.2835, 0.8726, 0.4483], ["O", 0.0777, 0.4895, 0.8441]]}, "structure_after_r2scan": {"lattice_angstrom": [[11.573, 0.037, 0.139], [0.037, 12.045, 0.132], [0.139, 0.132, 11.579]], "sites_fractional": [["O", 0.7505, 0.0271, 0.5892], ["O", 0.0429, 0.93, 0.8713], ["O", 0.4731, 0.2555, 0.3112], ["O", 0.7402, 0.2562, 0.3955], ["O", 0.6507, 0.426, 0.861], ["O", 0.7977, 0.2318, 0.0332], ["O", 0.2383, 0.758, 0.8909], ["Ti", 0.537, 0.3888, 0.2905], ["O", 0.1608, 0.4318, 0.1805], ["O", 0.9764, 0.8555, 0.3017], ["O", 0.9067, 0.316, 0.8151], ["O", 0.6373, 0.9285, 0.7672], ["O", 0.4008, 0.9199, 0.8191], ["O", 0.4643, 0.1409, 0.7752], ["Ti", 0.3405, 0.0407, 0.7705], ["O", 0.0808, 0.2333, 0.1113], ["Ti", 0.6568, 0.2459, 0.0967], ["Ti", 0.1457, 0.8219, 0.7858], ["O", 0.1962, 0.5056, 0.6001], ["O", 0.7144, 0.2177, 0.804], ["O", 0.8219, 0.0162, 0.3577], ["Ti", 0.8709, 0.3285, 0.4346], ["Ti", 0.1323, 0.5787, 0.256], ["Ti", 0.4848, 0.4012, 0.5772], ["Ti", 0.775, 0.9898, 0.7477], ["O", 0.2183, 0.7997, 0.6441], ["Ti", 0.6104, 0.7782, 0.3275], ["O", 0.3146, 0.2561, 0.1261], ["O", 0.736, 0.721, 0.8134], ["Pr", 0.8758, 0.8654, 0.5059], ["Ti", 0.9724, 0.2431, 0.6544], ["Ti", 0.8869, 0.756, 0.8476], ["O", 0.1624, 0.0978, 0.5119], ["O", 0.9319, 0.1135, 0.7266], ["O", 0.9833, 0.5732, 0.2381], ["O", 0.4069, 0.884, 0.099], ["Pr", 0.8249, 0.6529, 0.1384], ["O", 0.6691, 0.5894, 0.0267], ["O", 0.1778, 0.9883, 0.7222], ["O", 0.5526, 0.2564, 0.9873], ["Ti", 0.6805, 0.959, 0.1549], ["O", 0.235, 0.097, 0.8971], ["Pr", 0.302, 0.6732, 0.5124], ["O", 0.5406, 0.4445, 0.4369], ["O", 0.6464, 0.3772, 0.1731], ["Pr", 0.4869, 0.4758, 0.9948], ["O", 0.8779, 0.612, 0.9364], ["O", 0.0625, 0.0834, 0.2986], ["O", 0.1537, 0.6959, 0.3704], ["Ti", 0.939, 0.965, 0.9904], ["Ti", 0.3853, 0.886, 0.2457], ["Ti", 0.5401, 0.26, 0.8205], ["Pr", 0.546, 0.9367, 0.5916], ["O", 0.452, 0.7547, 0.3248], ["O", 0.6838, 0.6359, 0.3249], ["O", 0.5461, 0.623, 0.8328], ["O", 0.3621, 0.0144, 0.6079], ["Ti", 0.5385, 0.6312, 0.676], ["O", 0.8662, 0.6814, 0.4931], ["O", 0.8094, 0.0306, 0.8994], ["Ti", 0.7138, 0.5794, 0.8758], ["Ti", 0.2735, 0.6478, 0.9982], ["O", 0.4207, 0.6632, 0.0326], ["O", 0.5964, 0.3332, 0.6651], ["O", 0.9323, 0.4207, 0.0469], ["O", 0.3709, 0.0505, 0.2698], ["Ti", 0.1365, 0.8443, 0.3543], ["Pr", 0.5197, 0.8143, 0.9338], ["O", 0.8242, 0.4692, 0.4178], ["O", 0.8431, 0.3343, 0.6074], ["O", 0.4205, 0.4478, 0.2076], ["O", 0.7155, 0.8109, 0.1997], ["O", 0.0666, 0.3206, 0.5251], ["Ti", 0.8503, 0.1838, 0.8949], ["O", 0.6613, 0.5729, 0.6002], ["Pr", 0.2156, 0.0839, 0.1191], ["O", 0.9721, 0.3089, 0.3106], ["Ti", 0.5116, 0.1003, 0.3056], ["O", 0.4278, 0.3618, 0.8285], ["O", 0.2194, 0.8967, 0.2297], ["Ti", 0.2176, 0.9525, 0.559], ["O", 0.627, 0.12, 0.1882], ["O", 0.5889, 0.084, 0.4433], ["O", 0.2929, 0.5122, 0.9384], ["O", 0.8353, 0.006, 0.1283], ["O", 0.474, 0.7515, 0.6123], ["Ti", 0.9407, 0.4649, 0.8935], ["O", 0.0277, 0.7249, 0.7799], ["O", 0.995, 0.1248, 0.9434], ["Ti", 0.0215, 0.353, 0.1597], ["O", 0.8268, 0.501, 0.7724], ["Ti", 0.9513, 0.9925, 0.2409], ["O", 0.0739, 0.9016, 0.4952], ["O", 0.925, 0.1728, 0.4976], ["O", 0.0441, 0.9728, 0.1052], ["O", 0.5553, 0.9378, 0.2757], ["O", 0.6281, 0.9438, 0.0221], ["Ti", 0.096, 0.0936, 0.8204], ["Ti", 0.754, 0.1128, 0.4523], ["Ti", 0.2085, 0.4, 0.4935], ["Ti", 0.2891, 0.348, 0.2333], ["O", 0.2399, 0.4958, 0.3742], ["Pr", 0.2404, 0.4054, 0.7738], ["O", 0.8801, 0.8178, 0.993], ["O", 0.3431, 0.338, 0.5668], ["O", 0.4247, 0.5327, 0.636], ["O", 0.2152, 0.2736, 0.3599], ["O", 0.1145, 0.2338, 0.7408], ["O", 0.6637, 0.8243, 0.4618], ["Ti", 0.0884, 0.1854, 0.4163], ["Ti", 0.7533, 0.5944, 0.4639], ["O", 0.8657, 0.8719, 0.7195], ["O", 0.1855, 0.6546, 0.1321], ["Ti", 0.7506, 0.3673, 0.7413], ["O", 0.2849, 0.8725, 0.4375], ["O", 0.0789, 0.4848, 0.8493]]}, "run_times": ["r²SCAN and HSE06 on the channel's crystal in our DFT code (4 atoms): 11 s on 16 vCPUs (Intel Xeon).", "melt and quench of the insulator on the channel with PET-MAD, 10 runs (293 atoms): 763 to 1,952 s each on 16 vCPUs (AMD EPYC, Intel Xeon).", "r²SCAN relaxation of the stack in our DFT code, 10 runs (383 atoms): 670 to 1,276 s each on 16 vCPUs (Intel Xeon).", "melt, quench and vibrations of the glass with PET-MAD, on its energy's gradient, 6 runs (116 atoms): 2,062 to 2,230 s each on 4 vCPUs (Intel Xeon).", "r²SCAN relaxation of the glass in our DFT code, 6 runs (116 atoms): 202 to 1,025 s each on 16 vCPUs (AMD EPYC, Intel Xeon).", "levels of the glass in our DFT code, once with HSE06 and twice with dielectric-dependent PBE0, 6 runs (116 atoms): 675 to 998 s each on 16 vCPUs (Intel Xeon)."]}